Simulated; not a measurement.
{"property": "binding of a point defect to a dislocation", "host": "GaP", "host_structure": "zinc-blende", "dislocation": "Lomer edge dislocation", "burgers_vector": "1/2⟨110⟩, 3.86 Å long", "line": "⟨110⟩", "glide_plane": "{001}", "core": "P core", "form": "5/7 ring (rings as seen along the line)", "defect": "interstitial O", "series": ["Interstitials at the Lomer edge dislocation (P core) in GaP, by defect", "Interstitial O at the dislocations of GaP, by dislocation"], "definition": "The defect's energy in the perfect crystal less that at its best place found at the core, each over the same cell without it, so that a positive value means attraction. The defect is defined by the atoms added and removed, and may take any shape. The main value has the Fermi level at the middle of each method's own gap, and on each side the charge that HSE06 makes stable there, among those found. The cores' own bands keep their filling.", "cell": "A periodic cell of 560 atoms, 15.4 Å long along the line, has two straight dislocations of opposite sign. Each lies 19 Å from the nearest other, and the cell was strained to cancel its mean stress, except along the line. The two cores are chemically unlike, and can carry opposite charges, which shifts each one's electrostatic potential. One dislocation takes the defect.", "method": "Plane-wave PAW DFT in our DFT code, at 0 K, with no vibrations or spin–orbit coupling. Every run has a cutoff of 330 eV (the middle of its fade, and below the program's default for many elements) and Gaussian smearing of 0.01 eV. r²SCAN relaxed the structures, at its own lattice. The values in HSE06 and a dielectric-dependent r²SCAN hybrid (10.7% exact exchange, which is 1/ε∞ in r²SCAN) are single points on those. Each supercell's energy follows our DFT code's search for lower electronic states, magnetic ones included. The reference is a perfect supercell of 576 atoms with the same length along the line. Forces are under 0.02 eV/Å, at the k-point (¼, ¼, ¼). Charged cells have Kumagai and Oba's correction, with r²SCAN's static permittivity (a mean of 11.4), and the two cells are aligned by the potential at the atoms farthest from the cores. A charge counts only where our own test finds its carriers bound to the defect, and not spread through the cell or along a core. A carrier that only a hybrid's own relaxation would trap is missed.", "search": "At the core the learned potential PET-MAD made 96 relaxations, from unlike hollows and other places and from random leaps. At each charge of the main search another learned potential relaxed 76 starts. In 136 more in all, the interstitial had changed places with a near atom. DFT relaxed 13 structures: the lowest of those, and at other charges its own lowest and some with a bond opened. The perfect crystal was searched likewise, with 9 in DFT.", "known_errors": "This kind of calculation missed its small check against measurements. In Si, r²SCAN binds neutral O 44% and neutral B 90% more strongly than measured, and neutral Au 53% more weakly, though measurements average over sites. A weaker check of sites, mostly against images of nitride alloys, passed with 9 of 10: in eight cases in GaN, AlN and diamond (four from one experiment) r²SCAN puts the solute on the observed side of the core, as its size alone would, and in GaN it picks the dislocation that gathers more Al, but not the one that gathers more Mg. Binding energies in other hosts, and the charge levels, are unchecked. In 15 repeats, a cell with 1.8 times the atoms changed r²SCAN's binding by 0.025 eV (3%) on average, and by up to 0.08 eV (20%) for a charged dopant in GaAs. In 5, a longer line changed it by 0.016 eV (1%) on average. In 29 random cases, two searches from different seeds, one twice as wide and neither with exchanges of atoms, gave main values within 0.05 eV in 25. For a vacancy and an interstitial in SiC they differed by 0.6 and 0.7 eV (19 and 66%). In 6 cases the energy at some charge differed by over 0.1 eV, so the other charges and the levels are less sure. On 67 bindings in 14 semiconductors, r²SCAN in VASP differed by 0.024 eV (2%) on average, and at most by 0.18 eV (43%), for Cu in InP. That leaves out five in which VASP ended in another spin state, and those in which it gave no value. In 58 tests of r²SCAN, PBEsol and RPBE on small cells, these settings gave forces within 0.5% of those at 600 eV with the default cores.", "doubts": ["Some of these results are doubtful; see the notes after them."], "charge": {"at_the_core": 0, "in_the_perfect_crystal": 0}, "binding_energy_eV": {"r²SCAN": 1.35, "HSE06": 1.37, "dielectric-dependent r²SCAN hybrid": 1.38}, "by_charge": {"+2": {"r²SCAN at the core": "leaves holes in a band", "r²SCAN in the perfect crystal": "not calculated"}, "0": {"r²SCAN at the core": "1 P + 1 Ga at 1.59–1.87 Å, 0.0 μB", "r²SCAN in the perfect crystal": "1 P + 1 Ga at 1.57–1.82 Å, 0.0 μB", "binding_eV": {"r²SCAN": 1.35, "HSE06": 1.37}}, "−1": {"r²SCAN at the core": "not calculated", "r²SCAN in the perfect crystal": "4 Ga at 2.01–2.08 Å, 1.0 μB, and metastable, as freeing carriers to a band gains 1.31 eV"}, "−2": {"r²SCAN at the core": "3 Ga at 1.89–2.01 Å, 0.0 μB", "r²SCAN in the perfect crystal": "4 Ga at 2.04–2.05 Å, 0.0 μB", "binding_eV": {"r²SCAN": 2.95, "HSE06": 2.94}}, "−3": {"r²SCAN at the core": "3 Ga at 1.89–2.01 Å, 1.0 μB, but not stable while the clean core is neutral, so the core itself may hold these carriers", "r²SCAN in the perfect crystal": "not calculated"}}, "charge_levels": {"about": "Transitions between the charges that count, in eV above the perfect crystal's valence edge, so with no shallow, hydrogen-like ones. HSE06 has only the charges that r²SCAN makes stable in or near its gap, at the core or in the crystal. The core's are given only within the window in which the clean core stays neutral, as judged by the clean array's bands and by opening a bond to trap two carriers.", "r²SCAN": {"crystal's_gap": 1.85, "in_the_perfect_crystal": {"0/−2": 1.68}, "window": [0.34, 1.14], "at_the_core": {"0/−2": 0.89}, "binding_eV_with_the_Fermi_level_at_the_window's_ends": [1.35, 1.86]}, "HSE06": {"crystal's_gap": 2.23, "in_the_perfect_crystal": {"0/−2": 2.02}, "window": [0.37, 1.59], "at_the_core": {"0/−2": 1.24}, "binding_eV_with_the_Fermi_level_at_the_window's_ends": [1.37, 2.07]}}, "structures_in_r²SCAN": {"about": "Of the main states. Atoms are given in Å from the guest, with z along the line, and at the core y normal to {001}. The crystal's nearest neighbours are 2.36 Å apart. An interstitial's clean site is the six nearest atoms of the clean cell. A Löwdin charge depends on its basis, and suits only a comparison of the two places.", "clean_core": {"period_ang": 3.86, "in_7.71_ang_of_line": {"rings_of_3_4_5_or_7_atoms": {"5": 4, "7": 4}, "atoms_without_their_four_usual_neighbours": {"P bonded to 3 Ga and 1 P": 4}}, "shortest_and_longest_bonds_ang": {"Ga–P": [2.26, 2.55], "P–P": [2.24, 2.24]}, "least_and_greatest_bond_angle_deg": [94, 128]}, "at_the_core": {"ang_from_the_core's_middle": 2.5, "side": "away from the extra half-plane (stretched)", "clean_site's_Voronoi_volume_percent_over_the_crystal's": 10.8, "nearest_atoms": "1 P + 1 Ga at 1.59–1.87 Å", "host_atoms_that_moved_over_0.3_bonds": 0, "Lowdin_charge_e": -0.73, "moment_added_to_the_cell_muB": 0.0, "atoms": ["O 0.00 0.00 0.00", "P -1.55 0.35 0.00", "Ga 1.31 -1.33 0.00", "Ga -1.77 1.58 1.99", "Ga -1.77 1.58 -2.00", "P 3.32 0.09 0.00", "P 1.04 -2.67 1.95", "P 1.03 -2.67 -1.95", "Ga -3.21 -1.35 0.00", "P -0.17 3.33 1.92", "P -0.17 3.33 -1.93", "P -1.24 0.13 3.83", "P -1.24 0.13 -3.84", "Ga 0.99 -1.18 3.84", "Ga 0.99 -1.18 -3.84"]}, "in_the_perfect_crystal": {"nearest_atoms": "1 P + 1 Ga at 1.57–1.82 Å", "host_atoms_that_moved_over_0.3_bonds": 0, "Lowdin_charge_e": -0.74, "moment_added_to_the_cell_muB": 0.0, "relaxation_volume_from_the_cell's_pressure_ang3": 12.5, "atoms": ["O 0.00 0.00 0.00", "P 0.22 1.50 0.42", "Ga 0.25 -1.74 0.46", "Ga -0.90 2.13 -1.52", "P 1.41 -2.21 -1.50", "P -2.04 -2.21 0.49", "Ga 2.51 1.98 0.48", "Ga -0.87 1.97 2.44", "P 1.39 -2.11 2.45", "P 0.24 1.12 -3.34", "P -3.05 1.12 -1.44", "Ga 0.25 -1.26 -3.33", "Ga -3.04 -1.26 -1.43", "P 3.57 1.09 -1.44", "P -3.06 1.09 2.40", "Ga 3.58 -1.29 -1.44", "Ga -3.07 -1.29 2.41"]}}, "notes_on_the_results": {"doubts": ["So whatever happens over about 5 Å from a core may owe more to the cell than to a lone dislocation."]}, "run_times": ["r²SCAN relaxation of the host alone in the dipole's cell, with a search for lower electronic states, in our DFT code (560 atoms): 37 s on one H200.", "a search of a defect's sites and shapes, with the learned potential PET-MAD, 2 runs (560 to 576 atoms): 513 to 916 s each on 16 vCPUs (AMD EPYC).", "r²SCAN relaxation of the defect in the dipole's cell, with a search for lower electronic states, in our DFT code, 11 runs (561 atoms): 39 to 79 s each on one H200.", "relaxations with a learned potential, and not DFT, 13 runs (561 to 577 atoms): 8 to 25 s each on one shared H100.", "r²SCAN relaxation of the defect in the dipole's cell, with a search for lower electronic states, in our DFT code, 2 runs (561 atoms): 43 to 44 s each on one H100.", "r²SCAN relaxation of the host after the guest has left, in the dipole's cell, with a search for lower electronic states, in our DFT code (560 atoms): 59 s on one H200.", "r²SCAN relaxation of the host after the guest has left, in the dipole's cell, with a search for lower electronic states, in our DFT code (560 atoms): 55 s on one H100.", "HSE06 single point of the defect in the dipole's cell, with a search for lower electronic states, in our DFT code, 3 runs (561 atoms): 85 to 113 s each on one H200.", "HSE06 single point of the host alone in the dipole's cell, with a search for lower electronic states, in our DFT code (560 atoms): 84 s on one H200.", "r²SCAN relaxation of carriers that the clean core traps, in the dipole's cell, with a search for lower electronic states, in our DFT code, 2 runs (560 atoms): 68 to 69 s each on one H200.", "dielectric-dependent r²SCAN hybrid single point of the defect in the dipole's cell, with a search for lower electronic states, in our DFT code (561 atoms): 113 s on one H200.", "dielectric-dependent r²SCAN hybrid single point of the host alone in the dipole's cell, with a search for lower electronic states, in our DFT code (560 atoms): 104 s on one H200.", "r²SCAN relaxation of the host alone in the perfect supercell, with a search for lower electronic states, in our DFT code (576 atoms): 35 s on one H200.", "r²SCAN relaxation of the defect in the perfect supercell, with a search for lower electronic states, in our DFT code, 8 runs (577 atoms): 43 to 131 s each on one H200.", "r²SCAN relaxation of the defect in the perfect supercell, with a search for lower electronic states, in our DFT code (577 atoms): 48 s on one H100.", "HSE06 single point of the defect in the perfect supercell, with a search for lower electronic states, in our DFT code (577 atoms): 90 s on one H200.", "HSE06 single point of the host alone in the perfect supercell, with a search for lower electronic states, in our DFT code (576 atoms): 79 s on one H200.", "HSE06 single point of the defect in the perfect supercell, with a search for lower electronic states, in our DFT code (577 atoms): 99 s on one H100.", "dielectric-dependent r²SCAN hybrid single point of the defect in the perfect supercell, with a search for lower electronic states, in our DFT code (577 atoms): 122 s on one H200.", "dielectric-dependent r²SCAN hybrid single point of the host alone in the perfect supercell, with a search for lower electronic states, in our DFT code (576 atoms): 112 s on one H200."]}